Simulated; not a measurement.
{"formula": "Cu2InGaO4", "space_group": "P-3m1", "property": "lattice thermal conductivity", "of": {"temperature_K": 300}, "method": {"name": "the phonons' Boltzmann equation with three-phonon, four-phonon and isotope scattering, and wave-like tunnelling between branches, on forces from r²SCAN", "program": "The DFT code, phono3py 4.13 and FourPhonon 1.3, with our own scripts for the force constants", "known_error": "In our test of r²SCAN near 300 K on 44 crystals that are bonded in three dimensions, it lay typically 13% above single crystals' measured values and 50% above polycrystals', and one in ten was off by a factor of 2."}, "notes": ["In and Ga are ordered here on sites with like surroundings, over which a real sample may mix them at random. The conductivity is the ordered model's. Scattering by disorder is left out, so the disordered alloy's may be several times lower, above all where it mixes unlike masses.", "The conductivity is a mean over directions, for the perfect lattice as it is at 0 K, whether or not that survives to this temperature.", "The force constants were fitted to the forces in 108 randomly displaced supercells, with Born charges found by perturbation theory with r²SCAN.", "The strongest bonds set the cubic forces' share, which says little of a loosely held atom.", "The carriers' medians are weighted by the heat that each mode carries, and that of the free path needn't be the product of the other two. These medians follow whichever modes still carry the heat, so more scattering can raise them.", "The carriers' speed along a direction is only its part that way, and the figures that name no direction are of the mean.", "Branches are counted from the lowest at each wavevector.", "The phonons' mesh has 1,445 wavevectors, and a listed mode's share of the heat is that of all its equivalent wavevectors together. The modes nearest Γ also stand for the longer waves that the mesh misses, so their shares, and those of the lowest frequencies, depend on the mesh.", "Tunnelling between branches is in the conductivity, and is left out of the shares of the heat and of the medians.", "The grains' walls are taken to scatter every phonon. The values by axis within one grain have the bulk crystal's tunnelling.", "An element's sites are numbered in the order in which the structure lists them.", "Wavevectors q are in the reciprocal axes of the conventional cell.", "The remaining notes are on the crystal's structure and ground state.", "r²SCAN binds monovalent Cu in oxides too weakly against divalent Cu and the metal, by about 0.1 eV for each Cu atom in our test against measurement. So it makes Cu₂O unstable against CuO and Cu, though the real one is stable.", "r²SCAN puts Cu's and Ag's filled d levels too high, so such a compound's gap is typically 0.8 to 1.5 eV too narrow, and can close."], "structure": {"cell": {"a": 3.132, "c": 11.548}, "sites": [["Cu", "2d", "1/3", "2/3", 0.2584], ["In", "1a", 0, 0, 0], ["Ga", "1b", 0, 0, 0.5], ["O", "2d", "1/3", "2/3", 0.0992], ["O", "2d", "1/3", "2/3", 0.4177]], "relaxed_in": "r²SCAN", "starting_structure": "a calculated one from the Open Quantum Materials Database"}, "values": {"conductivity_W_per_m_K": 14, "conductivity_by_axis_W_per_m_K": {"a": 10, "b": 10, "c": 22}, "isotopically_pure_conductivity_W_per_m_K": 14, "conductivity_in_100_nm_grains_W_per_m_K": 7.7, "conductivity_by_axis_within_one_100_nm_grain_W_per_m_K": {"a": 6.2, "b": 6.2, "c": 11}, "frequency_below_which_heat_is_carried_in_100_nm_grains_cm-1": {"50%": 97, "90%": 218}, "percent_of_heat_by_the_lowest_three_branches_in_100_nm_grains": 32, "lattice_thermal_diffusivity_mm2_per_s": 5.2, "isochoric_heat_capacity_MJ_per_m3_K": 2.68, "heat_carriers": {"median_free_path_nm": 74, "median_speed_km_per_s": 2.9, "median_lifetime_ps": 21, "percent_of_heat_capacity_that_carries_half_the_heat": 0.86}, "heat_carriers_along_the_best_direction": {"median_speed_km_per_s": 3.4, "median_lifetime_ps": 23, "percent_of_heat_capacity_that_carries_half_the_heat": 0.33}, "heat_carriers_along_the_worst_direction": {"median_speed_km_per_s": 2.0, "median_lifetime_ps": 18, "percent_of_heat_capacity_that_carries_half_the_heat": 0.75}, "frequency_below_which_heat_is_carried_cm-1": {"50%": 62, "90%": 178}, "percent_of_heat_by_frequency_cm-1": {"0 to 25": 13, "25 to 50": 23, "50 to 75": 21, "75 to 100": 13, "100 to 125": 10, "125 to 150": 7, "150 to 175": 4, "175 to 200": 4, "200 to 225": 1, "225 to 250": 0, "over 250": 5}, "percent_of_heat_by_branch": {"1": 21, "2": 17, "3": 8, "4": 12, "5": 19, "6": 3, "7 to 24": 21}, "modes_that_carry_the_most_heat": [{"branch": 1, "at": "q = (1/17, 0, 0)", "equivalent_wavevectors": 6, "frequency_cm-1": 14, "speed_km_per_s": 2.0, "lifetime_ps": 460, "percent_of_heat": 4.6}, {"branch": 5, "at": "q = (0, 0, 1/5)", "equivalent_wavevectors": 2, "frequency_cm-1": 47, "speed_km_per_s": 8.1, "lifetime_ps": 80, "percent_of_heat": 3.5}, {"branch": 4, "at": "q = (0, 1/17, 1/5)", "equivalent_wavevectors": 6, "frequency_cm-1": 55, "speed_km_per_s": 6.5, "lifetime_ps": 38, "percent_of_heat": 3.2}, {"branch": 2, "at": "q = (1/17, 1/17, 1/5)", "equivalent_wavevectors": 12, "frequency_cm-1": 43, "speed_km_per_s": 4.0, "lifetime_ps": 49, "percent_of_heat": 2.6}, {"branch": 2, "at": "q = (0, 0, 1/5)", "equivalent_wavevectors": 2, "frequency_cm-1": 12, "speed_km_per_s": 2.0, "lifetime_ps": 870, "percent_of_heat": 2.4}, {"branch": 1, "at": "q = (0, 0, 1/5)", "equivalent_wavevectors": 2, "frequency_cm-1": 12, "speed_km_per_s": 2.0, "lifetime_ps": 870, "percent_of_heat": 2.4}, {"branch": 4, "at": "q = (1/17, 0, 1/5)", "equivalent_wavevectors": 6, "frequency_cm-1": 54, "speed_km_per_s": 6.5, "lifetime_ps": 28, "percent_of_heat": 2.3}, {"branch": 3, "at": "q = (1/17, 0, 0)", "equivalent_wavevectors": 6, "frequency_cm-1": 40, "speed_km_per_s": 5.2, "lifetime_ps": 36, "percent_of_heat": 2.3}], "heat_capacity_weighted_anharmonic_linewidth_percent_of_frequency": 2.1, "cubic_forces_at_classical_thermal_displacements_percent_of_harmonic": 18, "four_phonon_percent_of_heat_carrying_phonons_scattering": 9, "tunnelling_percent_of_conductivity": 2}, "ground_state": {"method": "r²SCAN", "program": "dft", "energy_above_hull_meV_per_atom": 66, "magnetic_order": "none"}, "notes_on_the_results": {"notes": ["The conductivity would be 11% higher without four-phonon scattering, and unchanged in the relaxation-time approximation.", "Our own correction for the longest sound waves, which phono3py's mesh samples poorly, gives 11% of the conductivity.", "Tunnelling isn't calculated again for the mean values without four-phonon scattering, with one isotope of each element and in grains, but is held at 0.26 W/(m K).", "By the fitted force constants, the lowest optical mode at Γ is 46 cm⁻¹, moving the atoms mostly perpendicular to c, with 38% of its kinetic energy on In, 36% on Ga and 24% on O (14% on O2); and the lowest mode of the waves that double the cell, at A, is 28 cm⁻¹, moving the atoms mostly perpendicular to c, with 64% of its kinetic energy on In, 19% on Cu and 17% on O (17% on O1). Under 40 cm⁻¹ the fit can be off by tens of cm⁻¹, and can hide a weak instability.", "A separate calculation of its harmonic spectrum, by frozen waves, found no imaginary mode at its own wavevectors."]}, "run_times": {"this_property": ["Drawing of randomly displaced supercells: 1 s on 4 vCPUs (Intel Xeon).", "r²SCAN single point, 70 runs: from 14 s (24 atoms, 18 k-points) to 30 s (40 atoms, 12 k-points) on 4 vCPUs (AMD EPYC), summing to 27 min.", "r²SCAN single point, 42 runs: from 8 s (24 atoms, 50 k-points) to 24 s (40 atoms, 24 k-points) on 16 vCPUs, summing to 10 min.", "r²SCAN DFPT permittivity and Born charges with their ground state (8 atoms, 225 k-points, further k-points of its own for the field's response): 24 s on 16 vCPUs (Intel Xeon).", "phono3py and FourPhonon, phonon Boltzmann transport with three-phonon scattering and randomly sampled four-phonon processes, after a fit of force constants to given forces (8 atoms, 1,445 three-phonon q-points): 6.0 min on 16 vCPUs (Intel Xeon).", "Together these used 6.2 vCPU-hours."]}}